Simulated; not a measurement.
{"formula": "La2NiP2", "space_group": "P6_3/mmc", "property": "relaxed structure and formation energy", "method": {"name": "r²SCAN", "program": "dft", "known_error": "On compounds other than oxides and halides in our tests, it missed measured formation enthalpies by 0.06 eV per atom and volumes by 1.6% on average. Its competing phases and elements may have used one too. Put on one zero, their energies agreed within 0.13 meV per atom in nine of ten, but about one magnetic run in fifty ended in another state."}, "notes": ["A learned potential took the relaxation's first steps, and DFT finished it. No distortion of lower symmetry was looked for, except any that an order of spins or orbitals brings, so the crystal may be unstable against one.", "The hull is built from a list of measured and predicted phases of these elements, in the same method. Most of those were relaxed by a learned potential and then loosely by DFT, which in a few left the potential's cell as it was.", "In our tests the cohesive energies of 22 transition metals missed by 0.4 eV per atom on average, and a compound carries its elements' errors in proportion.", "The states at the Fermi level are averaged over about 0.1 eV.", "A label such as P1 counts that element's sites, in the structure's order.", "The formation energy is relative to double hcp La, ferromagnetic fcc Ni and black P (measured enthalpies usually start from red P or else from white P, which lies higher).", "Our list of phases has no other structure of this formula, so none was compared."], "values": {"formation_energy_eV_per_atom": -1.465, "energy_above_hull_meV_per_atom": 30, "cohesive_energy_eV_per_atom": 5.32, "band_gap_eV": 0.0, "states_at_fermi_level_per_eV_per_atom": 0.27, "unenhanced_sommerfeld_coefficient_mJ_per_K2_per_mol_of_atoms": 0.64, "density_g_per_cm3": 5.89, "volume_Å3_per_atom": 22.47, "magnetic_order": "none", "dimensions_of_bonding": 3, "is_polar": false, "nearest_neighbours_Å": {"Ni–P": 2.38, "La–P": 2.98}, "neighbours": {"La": "6 P (3 at 2.98 and 3 at 3.12 Å) and 3 Ni at 3.12 Å [LaP₆ octahedron, angles 83 to 95°]", "Ni": "3 P at 2.38 Å and 6 La at 3.12 Å [NiP₃ trigonal plane]", "P1": "6 La at 2.98 Å", "P2": "3 Ni at 2.38 Å and 6 La at 3.12 Å"}, "lowest_mixture_of_other_formulas": [{"formula": "LaNiP", "space_group": "P6_3/mmc", "share_of_atoms": 0.6, "formation_energy_eV_per_atom": -1.277}, {"formula": "LaP", "space_group": "Fm-3m", "share_of_atoms": 0.4, "formation_energy_eV_per_atom": -1.823, "structure_is_from": "the Materials Project"}], "energy_above_that_mixture_meV_per_atom": 30}, "structure": {"cell": {"a": 4.121, "c": 15.273}, "sites": [["La", "4f", "1/3", "2/3", 0.6178], ["Ni", "2b", 0, 0, 0.25], ["P", "2a", 0, 0, 0], ["P", "2c", "1/3", "2/3", 0.25]], "relaxed_in": "r²SCAN", "before_relaxation": {"source": "a calculated one from the Alexandria database", "space_group": "P6_3/mmc", "cell": {"a": 4.124, "c": 15.235}, "sites": [["La", "4f", "1/3", "2/3", 0.6173], ["Ni", "2b", 0, 0, 0.25], ["P", "2a", 0, 0, 0], ["P", "2c", "1/3", "2/3", 0.25]]}}, "notes_on_the_results": {"notes": ["Through its 6 P, La shares a face with 1 La, edges with 9 La and 3 Ni, and corners with 9 La (La–P–La 135 to 180°) and 3 Ni. Through its 3 P, Ni shares edges with 6 La, and corners with 6 La and 6 Ni (Ni–P–Ni 120°).", "The relaxed crystal is itself among the listed phases, one from Alexandria.", "No lower state came from starting with parallel spins.", "It has no gap, as the valence and conduction bands overlap, by at least 0.63 eV."]}, "run_times": {"relaxation_and_ground_state": ["The learned potential PET-OMat, first guess at the structure, which DFT may not use (10 atoms): 11 s on 4 vCPUs (Intel Xeon).", "r²SCAN single point, 5 runs (10 atoms): from 8 s (243 k-points, light settings) to 22 s (576 k-points) on 4 vCPUs (AMD EPYC), summing to 75 s.", "r²SCAN relaxation (10 atoms, 243 k-points, 5 steps): 11 s on 16 vCPUs (AMD EPYC).", "r²SCAN single point with band energies, 2 runs (10 atoms, 300 k-points): 13 s (bands at 108 k-points) and 20 s (bands at 284 k-points) on 16 vCPUs (AMD EPYC).", "r²SCAN single point with band energies (10 atoms, 300 k-points, bands at 18 k-points): 18 s on 4 vCPUs (AMD EPYC).", "Together these used 19 vCPU-minutes."]}}